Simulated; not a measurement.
{"formula": "Bi", "space_group": "R-3m", "property": "the elastic constants, and the bulk, shear and Young's moduli", "method": {"name": "small strains, starting from the crystal as relaxed in RPBE", "program": "our DFT code", "run_in": "RPBE", "as_run": ["Our DFT code strained the relaxed crystal, in RPBE."], "by_quantity": ["bulk modulus: RPBE, Hill's mean"], "in_general": "The cell is strained slightly along each independent direction, its atoms are relaxed, and the elastic constants are read from the stresses, in the ground state's own method and magnetic order. The moduli are Hill's means for a dense polycrystal at 0 K. They say how a perfect crystal gives at first, and nothing of when it yields or breaks. Our DFT code, VASP or ABINIT gives the forces and stresses, and our own scripts fit the constants to them. Outside our DFT code they also relax the atoms, and they correct VASP's stress for its cutoff."}, "notes": ["Our DFT code strained the relaxed crystal, in RPBE."], "caution": "Some of these results are doubtful; see the notes after them.", "values": {"bulk_modulus_in_GPa": 20, "shear_modulus_in_GPa": 9, "Young's_modulus_in_GPa": 23}, "structure": {"cell": {"a": 4.598, "c": 12.833}, "sites": [["Bi", "6c", 0, 0, 0.2302]], "relaxed_in": "RPBE", "starting_structure": "a measured one from the Crystallography Open Database"}, "notes_on_the_results": {"notes": ["Elastic constants in GPa (atoms relaxed under strains of about 2%, x along a and y in the plane of a and b): C₁₁ = 56.2, C₁₂ = 19.5, C₁₃ = 13.8, C₃₃ = 15.3, C₄₄ = 5.5, C₁₄ = −3.9.", "A polycrystal, by Hill's mean: bulk modulus 19.9 GPa, shear modulus 9.0 GPa, Young's modulus 23.4 GPa, Poisson's ratio 0.30. The crystal is so anisotropic that the mean is only a rough guide, since Reuss's and Voigt's bounds put the bulk modulus between 15.2 and 24.6 GPa and the shear modulus between 6.7 and 11.3 GPa."]}, "run_times": {"this_calculation": ["Our DFT code, RPBE relaxation in a fixed cell for the elastic constants, 4 runs (2 atoms, 18×18×18 k-mesh, 4 steps): 16 to 36 s each on 16 vCPUs, summing to 1.8 min."]}}